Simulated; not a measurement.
{"series": "Capture at the (+1/0) level of Ga_Si in SiGe, ordered as zinc blende (the real alloy is random), alone and with a neighbouring defect", "what_changes": "the neighbour", "about": "These values are gathered from the members' own records, and the series may have further members that aren't given here. A pair of members is compared in the methods that have both. The methods disagree on it if two put it in opposite orders, each by more than any stated margin, and it's otherwise too close to tell if one is within that margin. Signs are counted likewise. A percentage is null where the mean size is within the margin. Agreement between methods doesn't show that they're right.", "quantities": [{"quantity": "the level above the valence band, in eV", "methods_and_checks": ["DFT, in supercells of 120 to 224 sites, with the screened hybrid HSE06, r²SCAN with 1/ε∞ of exact exchange (DD-r²SCAN), the middle-range hybrid HISS and plain r²SCAN. Each has its own band edges and its own curves, along the line between the two charges' minima. A small v is a vacancy. HSE06's levels passed their lab check, missing 55 measured ones, mostly in Si, Ge and GaN, by 0.13 eV on average (10% of the gap), while HISS's and r²SCAN's failed it. HSE06's differences within a host missed by 0.14 eV, nearly their own mean size, its only three in oxides were about 0.4 eV too shallow, and no gate oxide or silicon nitride was checked."], "members": [{"member": "Ga_Si–v_Ge", "note": "Its own record has further notes. It's outside the gap in r²SCAN. The search for starts, in HSE06 or r²SCAN, met a state well under its own lowest Ga_Si–v_Ge(+1), at this charge or another, in which the host had rearranged further or another defect had formed. That state wasn't taken as a start. The search for starts, in HSE06 or r²SCAN, met a state well under its own lowest Ga_Si–v_Ge(0), at this charge or another, in which the host had rearranged further or another defect had formed. That state wasn't taken as a start.", "HSE06": 0.07, "DD-r²SCAN": 0.06, "HISS": 0.18, "r²SCAN": -0.03}, {"member": "Ga_Si–v_Si", "note": "Its own record has further notes. It's outside the gap in r²SCAN."}]}, {"quantity": "the mean of the two charges' relaxation energies, in eV", "methods_and_checks": ["DFT, in supercells of 120 to 224 sites, with the screened hybrid HSE06, r²SCAN with 1/ε∞ of exact exchange (DD-r²SCAN), the middle-range hybrid HISS and plain r²SCAN. Each has its own band edges and its own curves, along the line between the two charges' minima. A small v is a vacancy. These missed their lab check: 20 in HSE06, mostly in GaN, were too large by 0.17 eV on average (53% of their mean), as an offset and not a factor, though changes within a host were good to 28%."], "members": [{"member": "Ga_Si–v_Ge", "note": "Its own record has further notes.", "HSE06": 0.13, "r²SCAN": 0.06}, {"member": "Ga_Si–v_Si", "note": "Its own record has further notes."}]}, {"quantity": "the classical barrier to capturing a hole, in eV, where the level is in the gap and the curves give one under 2.5", "methods_and_checks": ["DFT, in supercells of 120 to 224 sites, with the screened hybrid HSE06, r²SCAN with 1/ε∞ of exact exchange (DD-r²SCAN), the middle-range hybrid HISS and plain r²SCAN. Each has its own band edges and its own curves, along the line between the two charges' minima. A small v is a vacancy. These missed their lab check: half of 16 in HSE06 were 0.12 to 2.3 eV where the measured activation energy is under 0.09, so a high one doesn't show that the real capture is slow."], "members": [{"member": "Ga_Si–v_Ge", "note": "Its own record has further notes.", "HSE06": 0.01, "DD-r²SCAN": 0.01, "HISS": 0.0}, {"member": "Ga_Si–v_Si", "note": "Its own record has further notes.", "HSE06": 0.0}]}]}